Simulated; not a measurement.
{"formula": "NaBiMnCl6", "space_group": "P-31c", "property": "effective masses", "method": {"name": "r²SCAN+U+rVV10 without spin–orbit coupling or phonons, as the bare bands' conductivity masses, averaged over each edge's carriers at 300 K", "program": "The DFT code and BoltzTraP2 26.3.1"}, "notes": ["A carrier's mass is the harmonic mean over directions.", "The distance to the next band is the least at one k-point, among the states within 0.1 eV of the edge.", "Spin–orbit coupling on its heavy atoms can change the masses markedly.", "Spin–orbit coupling splits a degenerate valence top, and can make the holes' density-of-states mass lighter.", "The moments are held in their order, which a real crystal may have lost at 300 K. Another order, even of nearly the same energy, can halve or double a heavy mass.", "These masses can depend strongly on the U, and with the same U two codes differed by a quarter in one of our tests. Real carriers in such a crystal may hop as small polarons, which are left out.", "The remaining notes are on the crystal's structure and ground state.", "In our tests on five chlorides and bromides, the gap in r²SCAN with a U was up to 1.5 eV too narrow.", "With spin–orbit coupling a gap in r²SCAN+U+rVV10 is usually too narrow, so it needn't be nearer the real one than the gap without.", "r²SCAN+U+rVV10 can choose the wrong magnetic order, or give one to a crystal that really has none."], "caution": "Some of these results are doubtful; see the notes after them.", "values": {"electron_mass_mₑ": 1.6, "electron_masses_by_direction_mₑ": {"in the ab plane": 1.1, "along c": 25}, "electron_density_of_states_mass_mₑ": 2.0, "effective_density_of_conduction_states_at_300_K_per_cm3": 7.3e+19, "conduction_bottom_at": "Γ", "distance_to_the_next_conduction_band_of_its_spin_eV": 0.03, "hole_mass_mₑ": 25, "hole_masses_by_direction_mₑ": {"in the ab plane": 26, "along c": 25}, "hole_density_of_states_mass_mₑ": 19, "effective_density_of_valence_states_at_300_K_per_cm3": 2.1e+21, "valence_top_at": "Γ", "distance_to_the_next_valence_band_of_its_spin_eV": 0.0}, "structure": {"cell": {"a": 6.705, "c": 12.001}, "sites": [["Na", "2b", 0, 0, 0], ["Bi", "2c", "1/3", "2/3", 0.25], ["Mn", "2d", "2/3", "1/3", 0.25], ["Cl", "12i", 0.0203, 0.3602, 0.6277]], "relaxed_in": "r²SCAN+U+rVV10 (U = 1.7 eV on Mn)", "starting_structure": "a calculated one from the Alexandria database"}, "ground_state": {"method": "r²SCAN+U+rVV10", "program": "dft", "energy_above_hull_meV_per_atom": 0, "magnetic_order": "antiferromagnetic", "kind_of_order_is_decided_in_this_method": false}, "notes_on_the_results": {"notes": ["Two bands of one spin meet at the valence top, to within 5 meV.", "The remaining notes are on the crystal's structure and ground state.", "The magnetic order is undecided, since the lowest states are too close to rank with confidence.", "The gap depends on the order: in r²SCAN+U+rVV10 and on the same k-points, another state, with a net moment of 5.0 μB per formula unit, has a gap that is 0.06 eV narrower."], "on_the_method": {"known_error": "We have no test on magnets or on bands as narrow as its holes', whose masses depend strongly on the functional and the U, and whose real carriers often hop as small polarons."}}, "run_times": {"this_property": ["r²SCAN+U+rVV10 single point with band energies, 6 runs (18 atoms, 108 k-points, spin-polarised): from 25 s (bands at 13 k-points) to 4.9 min (bands at 320 k-points) on 16 vCPUs (Intel Xeon), summing to 9.8 min.", "BoltzTraP2, band interpolation and Boltzmann transport (18 atoms, 16 bands, 76 irreducible k-points): 5 s on 4 vCPUs (AMD EPYC).", "Together these used 2.6 vCPU-hours."]}}